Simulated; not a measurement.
{"series": "Guests as interstitials at the coincidence interface of tetragonal MoSi2(110) with Ru(0001)", "what_changes": "the guest", "about": "These values are gathered from the members' own records, and the series may have further members that aren't given here. A pair of members is compared in the methods that have both. The methods disagree on it if two put it in opposite orders, each by more than any stated margin, and it's otherwise too close to tell if one is within that margin. Signs are counted likewise. A percentage is null where the mean size is within the margin. Agreement between methods doesn't show that they're right.", "quantities": [{"quantity": "segregation energy, in eV: the guest's lowest form at the interface less its lowest in the bulk, so negative where it's bound", "methods_and_checks": ["r²SCAN relaxations, from a learned potential's search, with the other methods as single points on those structures, scaled to their own lattices. They're at 0 K, with one guest in a small periodic cell. A guest is kept to its named sort of site, in the bulk too, though it may prefer another. In our tests on 6 cases at interfaces, twice the area moved the lowest segregation energy by 0.04 eV on average (8% of the mean size, and at most 0.11 eV), and the change in the work of separation by 0.07 eV on average (8% of the mean size, and at most 0.18 eV). Harder searches on other potentials found a form over 0.05 eV lower, in the bulk or at the interface, in none of 20 random cases, and on the faces in 4 of 20. None of those tests had a compound wire or SiO2. An added guest in a conducting compound has many forms. The perfect crystal's energy, from which a segregation energy counts, is corrected to a cell of 432 sites, by a method's own change there, or else by that of r²SCAN (or RPBE, for RPBE+D4). In MoSi2 and WSi2 a defect's energy can converge slowly with the cell's size. So a weak binding's sign may differ at a lower coverage. Too few measurements could be compared to pass or fail our segregation energies at interfaces. Against the only one, a loosely measured enthalpy at Al's interface with Al₂O₃, r²SCAN bound the guest too weakly, by 57% of the measured size."], "members": [{"member": "H as an interstitial", "r²SCAN": -1.0, "PBEsol": -0.94, "RPBE": -0.9}, {"member": "B as an interstitial", "r²SCAN": -1.75, "PBEsol": -1.71, "RPBE": -1.68}, {"member": "C as an interstitial", "r²SCAN": -3.51, "PBEsol": -3.45, "RPBE": -3.27}, {"member": "N as an interstitial", "r²SCAN": -2.52, "PBEsol": -2.4, "RPBE": -2.17}, {"member": "O as an interstitial", "r²SCAN": -1.76, "PBEsol": -1.5, "RPBE": -1.52}, {"member": "F as an interstitial", "r²SCAN": -2.24, "PBEsol": -2.25, "RPBE": -2.12}], "agreement": {"margin": 0.05, "all methods": {"on_each_member's_sign": {"agree": 6, "disagree": 0}, "on_each_pair's_order": {"agree": 13, "disagree": 0, "too_close_to_tell": 2}}, "PBEsol against r²SCAN": {"on_each_member's_sign": {"agree": 6, "disagree": 0}, "on_each_pair's_order": {"agree": 14, "disagree": 0, "too_close_to_tell": 1}, "mean_difference": 0.0883, "mean_absolute_difference_as_percent_of_the_mean_size": 4.3, "mean_absolute_difference_in_changes_between_members_as_percent_of_their_mean_size": 10.4}, "RPBE against r²SCAN": {"on_each_member's_sign": {"agree": 6, "disagree": 0}, "on_each_pair's_order": {"agree": 13, "disagree": 0, "too_close_to_tell": 2}, "mean_difference": 0.187, "mean_absolute_difference_as_percent_of_the_mean_size": 8.8, "mean_absolute_difference_in_changes_between_members_as_percent_of_their_mean_size": 12.6}}}, {"quantity": "change in the ideal work of separation, in eV for each guest, when the interface is parted into two free faces, with the guest on the face of the wire", "methods_and_checks": ["r²SCAN relaxations, from a learned potential's search, with the other methods as single points on those structures, scaled to their own lattices. They're at 0 K, with one guest in a small periodic cell. A guest is kept to its named sort of site, in the bulk too, though it may prefer another. In our tests on 6 cases at interfaces, twice the area moved the lowest segregation energy by 0.04 eV on average (8% of the mean size, and at most 0.11 eV), and the change in the work of separation by 0.07 eV on average (8% of the mean size, and at most 0.18 eV). Harder searches on other potentials found a form over 0.05 eV lower, in the bulk or at the interface, in none of 20 random cases, and on the faces in 4 of 20. None of those tests had a compound wire or SiO2. An added guest in a conducting compound has many forms. This sort missed its lab check, of the sign of a guest's effect on adhesion. With the guest in the lowest form that counted on either face, r²SCAN (in some cases r²SCAN+rVV10) had the right sign in 12 of 13 cases where it lowers a measured adhesion, and in 6 of 11 where it raises one (3 of 11 before we found values on oxides' faces unsound, and stopped counting them). With the guest kept on the wire's face those were 9 of 13 and 9 of 11. Most of the measurements are loose, and a bare face can be far more reactive than a real one."], "members": [{"member": "H as an interstitial", "note": "The clean MoSi2 parts more easily within itself, so this isn't where the joint would break, and its own atoms may also gain by staying on the other face.", "r²SCAN": -0.53, "PBEsol": -0.44, "RPBE": -0.53}, {"member": "B as an interstitial", "note": "The clean MoSi2 parts more easily within itself, so this isn't where the joint would break, and its own atoms may also gain by staying on the other face.", "r²SCAN": 0.23, "PBEsol": 0.35, "RPBE": 0.18}, {"member": "C as an interstitial", "note": "The clean MoSi2 parts more easily within itself, so this isn't where the joint would break, and its own atoms may also gain by staying on the other face.", "r²SCAN": -0.64, "PBEsol": -0.31, "RPBE": -0.55}, {"member": "N as an interstitial", "note": "The clean MoSi2 parts more easily within itself, so this isn't where the joint would break, and its own atoms may also gain by staying on the other face.", "r²SCAN": -2.08, "PBEsol": -1.69, "RPBE": -1.95}, {"member": "O as an interstitial", "note": "The clean MoSi2 parts more easily within itself, so this isn't where the joint would break, and its own atoms may also gain by staying on the other face.", "r²SCAN": -2.89, "PBEsol": -2.87, "RPBE": -2.92}, {"member": "F as an interstitial", "note": "The clean MoSi2 parts more easily within itself, so this isn't where the joint would break, and its own atoms may also gain by staying on the other face.", "r²SCAN": -4.02, "PBEsol": -4.03, "RPBE": -4.18}], "agreement": {"margin": 0.05, "all methods": {"on_each_member's_sign": {"agree": 6, "disagree": 0}, "on_each_pair's_order": {"agree": 14, "disagree": 1}}, "PBEsol against r²SCAN": {"on_each_member's_sign": {"agree": 6, "disagree": 0}, "on_each_pair's_order": {"agree": 14, "disagree": 1}, "mean_difference": 0.157, "mean_absolute_difference_as_percent_of_the_mean_size": 9.2, "mean_absolute_difference_in_changes_between_members_as_percent_of_their_mean_size": 9.9}, "RPBE against r²SCAN": {"on_each_member's_sign": {"agree": 6, "disagree": 0}, "on_each_pair's_order": {"agree": 14, "disagree": 0, "too_close_to_tell": 1}, "mean_difference": -0.00333, "mean_absolute_difference_as_percent_of_the_mean_size": 4.4, "mean_absolute_difference_in_changes_between_members_as_percent_of_their_mean_size": 6.4}}}, {"quantity": "change in the ideal work of separation, in eV for each guest, when the interface is parted into two free faces, with the guest on the face of the other material", "methods_and_checks": ["r²SCAN relaxations, from a learned potential's search, with the other methods as single points on those structures, scaled to their own lattices. They're at 0 K, with one guest in a small periodic cell. A guest is kept to its named sort of site, in the bulk too, though it may prefer another. In our tests on 6 cases at interfaces, twice the area moved the lowest segregation energy by 0.04 eV on average (8% of the mean size, and at most 0.11 eV), and the change in the work of separation by 0.07 eV on average (8% of the mean size, and at most 0.18 eV). Harder searches on other potentials found a form over 0.05 eV lower, in the bulk or at the interface, in none of 20 random cases, and on the faces in 4 of 20. None of those tests had a compound wire or SiO2. An added guest in a conducting compound has many forms. This sort missed its lab check, of the sign of a guest's effect on adhesion. With the guest in the lowest form that counted on either face, r²SCAN (in some cases r²SCAN+rVV10) had the right sign in 12 of 13 cases where it lowers a measured adhesion, and in 6 of 11 where it raises one (3 of 11 before we found values on oxides' faces unsound, and stopped counting them). With the guest kept on the wire's face those were 9 of 13 and 9 of 11. Most of the measurements are loose, and a bare face can be far more reactive than a real one."], "members": [{"member": "H as an interstitial", "note": "The clean MoSi2 parts more easily within itself, so this isn't where the joint would break, and its own atoms may also gain by staying on the other face.", "r²SCAN": -0.85, "PBEsol": -0.82, "RPBE": -0.81}, {"member": "B as an interstitial", "note": "The clean MoSi2 parts more easily within itself, so this isn't where the joint would break, and its own atoms may also gain by staying on the other face.", "r²SCAN": -0.58, "PBEsol": -0.47, "RPBE": -0.48}, {"member": "C as an interstitial", "note": "The clean MoSi2 parts more easily within itself, so this isn't where the joint would break, and its own atoms may also gain by staying on the other face.", "r²SCAN": -1.04, "PBEsol": -0.85, "RPBE": -0.96}, {"member": "N as an interstitial", "note": "The clean MoSi2 parts more easily within itself, so this isn't where the joint would break, and its own atoms may also gain by staying on the other face.", "r²SCAN": -1.91, "PBEsol": -1.76, "RPBE": -1.89}, {"member": "O as an interstitial", "note": "The clean MoSi2 parts more easily within itself, so this isn't where the joint would break, and its own atoms may also gain by staying on the other face.", "r²SCAN": -2.59, "PBEsol": -2.64, "RPBE": -2.58}, {"member": "F as an interstitial", "note": "The clean MoSi2 parts more easily within itself, so this isn't where the joint would break, and its own atoms may also gain by staying on the other face.", "r²SCAN": -3.33, "PBEsol": -3.35, "RPBE": -3.38}], "agreement": {"margin": 0.05, "all methods": {"on_each_member's_sign": {"agree": 6, "disagree": 0}, "on_each_pair's_order": {"agree": 14, "disagree": 0, "too_close_to_tell": 1}}, "PBEsol against r²SCAN": {"on_each_member's_sign": {"agree": 6, "disagree": 0}, "on_each_pair's_order": {"agree": 14, "disagree": 0, "too_close_to_tell": 1}, "mean_difference": 0.0683, "mean_absolute_difference_as_percent_of_the_mean_size": 5.3, "mean_absolute_difference_in_changes_between_members_as_percent_of_their_mean_size": 9.0}, "RPBE against r²SCAN": {"on_each_member's_sign": {"agree": 6, "disagree": 0}, "on_each_pair's_order": {"agree": 15, "disagree": 0}, "mean_difference": 0.0333, "mean_absolute_difference_as_percent_of_the_mean_size": 2.9, "mean_absolute_difference_in_changes_between_members_as_percent_of_their_mean_size": 4.9}}}]}